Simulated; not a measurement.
{"series": "Loss of Br from MOBr3 as a radical, in the gas", "what_changes": "the central atom, M", "about": "These values are gathered from the members' own records, and the series may have further members that aren't given here. A pair of members is compared in the methods that have both. The methods disagree on it if two put it in opposite orders, each by more than any stated margin, and it's otherwise too close to tell if one is within that margin. Signs are counted likewise. A percentage is null where the mean size is within the margin. Agreement between methods doesn't show that they're right.", "quantities": [{"quantity": "the reaction's enthalpy at 298 K, in kJ/mol", "methods_and_checks": ["Single points, in Gaussian bases, on PBE0-D3(BJ) structures, with shared vibrational and spin–orbit terms. CCSD(T) is in a triple-zeta basis, with MP2's correction to quadruple zeta. A member may never have been made. The check that follows covers only the members that are marked as within it. On 30 measured transition metals' bond enthalpies (nearly all to F, Cl or methyl, and none of them to Zr or Hf), ωB97M-V is off by a mean of 18 kJ/mol (4.8%), and passes the marks that were set beforehand."], "members": [{"member": "VOBr3", "note": "It's within the check. ωB97M-V's reaction energy is 42 kJ/mol below CCSD(T)'s 280 (both electronic), so the main value is unsure.", "ωB97M-V": 219.9, "PBE0-D3(BJ)": 250.8, "r²SCAN-D4": 295.2, "ωB97M(2)": 298.3, "CCSD(T)": 261.6}, {"member": "NbOBr3", "ωB97M-V": 350.3, "PBE0-D3(BJ)": 369.2, "r²SCAN-D4": 383.2, "ωB97M(2)": 370.7, "CCSD(T)": 366.3}, {"member": "MoOBr3", "note": "It's within the check.", "ωB97M-V": 244.7, "PBE0-D3(BJ)": 268.6, "r²SCAN-D4": 291.4, "ωB97M(2)": 271.5, "CCSD(T)": 261.5}], "agreement": {"margin": 4.0, "all methods": {"on_each_member's_sign": {"agree": 3, "disagree": 0}, "on_each_pair's_order": {"agree": 2, "disagree": 1}}, "PBE0-D3(BJ) against ωB97M-V": {"on_each_member's_sign": {"agree": 3, "disagree": 0}, "on_each_pair's_order": {"agree": 3, "disagree": 0}, "mean_difference": 24.6, "mean_absolute_difference_as_percent_of_the_mean_size": 9.0, "mean_absolute_difference_in_changes_between_members_as_percent_of_their_mean_size": 9.2}, "r²SCAN-D4 against ωB97M-V": {"on_each_member's_sign": {"agree": 3, "disagree": 0}, "on_each_pair's_order": {"agree": 2, "disagree": 0, "too_close_to_tell": 1}, "mean_difference": 51.6, "mean_absolute_difference_as_percent_of_the_mean_size": 19.0, "mean_absolute_difference_in_changes_between_members_as_percent_of_their_mean_size": 32.5}, "ωB97M(2) against ωB97M-V": {"on_each_member's_sign": {"agree": 3, "disagree": 0}, "on_each_pair's_order": {"agree": 2, "disagree": 1}, "mean_difference": 41.9, "mean_absolute_difference_as_percent_of_the_mean_size": 15.4, "mean_absolute_difference_in_changes_between_members_as_percent_of_their_mean_size": 44.5}, "CCSD(T) against ωB97M-V": {"on_each_member's_sign": {"agree": 3, "disagree": 0}, "on_each_pair's_order": {"agree": 2, "disagree": 0, "too_close_to_tell": 1}, "mean_difference": 24.8, "mean_absolute_difference_as_percent_of_the_mean_size": 9.1, "mean_absolute_difference_in_changes_between_members_as_percent_of_their_mean_size": 19.7}}}, {"quantity": "the length of the bond that breaks, in Å", "methods_and_checks": ["Relaxed in PBE0-D3(BJ), in the DFT code. On 33 measured gas-phase bond lengths, PBE0-D3(BJ) is off by a mean of 0.009 Å (0.5%), and passes the marks that were set beforehand."], "members": [{"member": "VOBr3", "PBE0-D3(BJ)": 2.276}, {"member": "NbOBr3", "PBE0-D3(BJ)": 2.422}, {"member": "MoOBr3", "PBE0-D3(BJ)": 2.392}]}]}